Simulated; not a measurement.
{"formula": "Ag3Ga", "space_group": "Pmmn", "property": "optical response and colour of a metal", "method": {"name": "r²SCAN", "program": "dft", "known_error": "In our tests on 21 metals, its reflectance near 633 nm missed the measured one by 4 percentage points in the median, but by 19 to 28 in copper, TiN and AuAl₂, and in an earlier test by 38 in VN."}, "notes": ["The spectrum is that of independent particles, without local fields or spin–orbit coupling. The free electrons' damping isn't calculated, but taken as 0.1 eV. The transitions between bands are smeared by 0.1 eV, and their lifetimes, which would smooth peaks and dips, are left out.", "A reflectance is a flat surface's at normal incidence, and the colour is that of its mirror reflection in daylight. They and ε are means over polarisations. The film is free-standing and has that mean ε, and the sunlight is AM1.5G. The sphere is far smaller than the wavelength, and a value for a range is a mean over photon energy. The dip is the lowest clear local minimum from 390 to 750 nm, and its place is only rough.", "r²SCAN puts the filled d bands of Ag too high, so any transitions from them begin too low, in a true metal by some tenths of an eV.", "The lowest plasmon is taken as the first energy at which ε₁ rises through zero with an ε₂ under 2, or under 5 if that zero is sharp."], "caution": "The crystal's structure or ground state is in some doubt; see the notes after the results.", "values": {"unscreened_plasma_energy_of_free_electrons_eV": 7.67, "least_unscreened_plasma_energy_over_polarisations_eV": 7.24, "polarisation_of_plasmon_and_onset": "along a", "lowest_plasmon_eV": null, "interband_onset_eV": null, "reflectance_percent": {"450 nm": 63, "550 nm": 64, "633 nm": 78, "650 nm": 80}, "permittivity_at_633_nm": {"ε1": -14, "ε2": 8.5}, "dip_in_reflectance": {"wavelength_nm": 490, "reflectance_percent": 59}, "interband_ε2": {"0.5 eV": 55, "0.75 eV": 49, "1 eV": 30, "1.25 eV": 18, "1.5 eV": 11, "2 eV": 7.6, "3 eV": 8.0, "5 eV": 4.2}, "plasmonic_quality_−ε1/ε2_at_633_nm": 1.7, "colour_CIELAB": {"L*": 85, "a*": 8, "b*": 4, "C*": 9}, "sunlight_absorbed_by_an_opaque_piece_percent": 21, "daylight_through_a_10_nm_film_percent": 37, "width_of_hyperbolic_range_eV": 0.0, "absorption_of_a_small_sphere_in_water_um2_per_um3": {"400 to 700 nm": 20, "700 to 1350 nm": 1.9}, "mean_interband_ε2_from_800_to_2500_nm": 31}, "structure": {"origin_choice": 2, "cell": {"a": 4.669, "b": 5.772, "c": 5.019}, "sites": [["Ag", "2a", 0.25, 0.25, 0.1567], ["Ag", "4e", 0.25, 0.0009, 0.6661], ["Ga", "2b", 0.25, 0.75, 0.1756]], "relaxed_in": "r²SCAN", "starting_structure": "a guess, made by putting other elements into a known structure and scaling its cell"}, "ground_state": {"method": "r²SCAN", "program": "dft", "energy_above_hull_meV_per_atom": 24, "magnetic_order": "none"}, "notes_on_the_results": {"notes": ["The free electrons' plasma energy is 7.67 eV (8.3 along a, 7.4 along b and 7.2 along c). The plasmon is given for light polarised along a, where the crystal conducts best. That polarisation's ε₁ first rises through zero at 7.91 eV, but with an ε₂ of 2.1 that is too damped to count as a plasmon. With such a loss a zero counts only if its width is under a fifth of its energy, and this one's width is 4.38 eV. That polarisation has no plasmon up to 22 eV.", "Up to 8 eV, the mean ε₂ of the transitions between bands has a local peak of 11 at 2.6 eV. For light polarised along a, the ε₂ of the transitions between bands is already over 1 at 0.3 eV, the lowest energy that is looked at, so no onset is given.", "The absorption of a small sphere of it in water has no strong, clear peak between 0.5 and 5 eV, but rises to 113 μm² per μm³ by 5 eV. The sphere's plasmon needs ε₁ near −3.5 and a small ε₂.", "From 7.73 eV to 7.93 eV, ε₁ is negative for one polarisation and positive for another. But to count as hyperbolic it has to be larger in size than ε₂ in both, and no such range is 0.05 eV wide. Within that stretch it comes nearest at 7.80 eV, where ε is −0.10 + 2.2i along a, 0.10 + 2.2i along b and −0.11 + 2.3i along c.", "The remaining notes are on the crystal's structure and ground state.", "Another structure of this formula, one built by analogy with a form of Ag₃Al, in space group R3, lies 24 meV per atom below the crystal."]}, "run_times": {"this_property": ["r²SCAN single point with independent-particle optics (8 atoms, 448 k-points, 224-point k-mesh for the optics, 113 bands, k·p interpolation between the k-points): 2.2 min on 4 vCPUs (Intel Xeon)."]}}